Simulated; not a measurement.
{"formula": "Li2PtO3", "space_group": "C2/m", "property": "refractive index and optical absorption", "method": {"name": "r²SCAN by independent particles, moved to HSE06's gap, without excitons, local fields, phonons or spin–orbit coupling", "program": "dft", "known_error": "In our tests on 54 crystals with direct gaps over 1.2 eV, it missed the refractive index measured below the gap by 3% on average, while Abbe numbers were about a quarter too high, and absorption near the edge was often only half the measured."}, "notes": ["If p, d or f levels of Pt form a band edge, spin–orbit coupling mixes them, which can brighten a weak or forbidden transition, though not one that parity forbids, and can shrink the spread between polarisations.", "If this gap lies between the filled and the empty d levels of Pt, excitations within that shell can absorb light far below it.", "The onsets share the error of HSE06's gap. We have no test on such crystals, and in our tests on nine compounds of Pd, Pt or Ir without moments, none an oxide, fluoride or chloride, HSE06 missed the measured gap by 0.3 eV on average, either way.", "Coordinates of k are in the reciprocal axes of the conventional cell.", "The remaining notes are on the crystal's structure and ground state.", "In our tests on compounds of Rh, Ir, Pd, Pt or Au with oxygen or a halogen, the gap in r²SCAN was typically 30 to 50% narrower than HSE06's, which may itself be too wide."], "structure": {"cell": {"a": 5.195, "b": 8.986, "c": 5.071, "beta": 110}, "sites": [["Li", "2a", 0, 0, 0], ["Li", "2d", 0, 0.5, 0.5], ["Li", "4g", 0, 0.3372, 0], ["Pt", "4h", 0, 0.1667, 0.5], ["O", "4i", 0.2319, 0, 0.7357], ["O", "8j", 0.249, 0.1735, 0.2668]], "relaxed_in": "r²SCAN", "starting_structure": "a calculated one from the Open Quantum Materials Database"}, "values": {"refractive_index_at_long_wavelengths": 2.24, "electronic_permittivity": 5.04, "refractive_index_at_589_nm": 2.32, "refractive_index_at_589_nm_by_polarisation": {"perpendicular to the ab plane": 2.21, "along b": 2.37, "along a": 2.39}, "birefringence_at_long_wavelengths": 0.158, "birefringence_at_589_nm": 0.179, "abbe_number": 21, "onset_of_direct_absorption_at_1_per_μm_eV": 4.01, "onset_above_band_gap_eV": 0.27, "onset_of_direct_absorption_at_10_per_μm_eV": 4.18, "direct_absorption_at_589_nm_per_μm": 0, "efficiency_of_an_ideal_solar_cell_0.5_μm_thick_by_direct_absorption_percent": 0.1}, "ground_state": {"method": "r²SCAN", "program": "dft", "energy_above_hull_meV_per_atom": 0, "magnetic_order": "none"}, "notes_on_the_results": {"notes": ["Every transition is moved up by 1.37 eV, which makes the least direct gap 3.81 eV, as in HSE06. The band gap in HSE06 is 3.74 eV, and without phonons nothing is absorbed between the two.", "The transition across r²SCAN's least direct gap, at a point near k = (0.11, 1, 0.39), is weak: its Kane energy 2|p|²/m is 0.02 eV, as a mean over polarisations. The first transition at that point whose mean Kane energy is 1 eV or more lies 2.50 eV higher.", "Some polarisation reaches 1 per μm at 3.95 eV, and at 4.08 eV all of them do, a spread of 0.13 eV. The first polarisation lies at 54° from a and the last at 18° from a, 72° apart.", "Up to 11 eV, the mean ε₂, smoothed, has peaks of 4.0 at 4.9 eV, 12 at 6.8 eV and 3.1 at 9.0 eV."]}, "run_times": {"this_property": ["HSE06 single point with band energies (12 atoms, 100 k-points, bands at 6 k-points): 13 s on 16 vCPUs (AMD EPYC).", "r²SCAN single point with independent-particle optics, 2 runs (12 atoms, 180 k-points): 10 s (1 k-point for the optics, 27 empty bands) and 5.1 min (39 empty bands) on 4 vCPUs (AMD EPYC).", "Together these used 24 vCPU-minutes."]}}